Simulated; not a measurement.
{"formula": "MnCoSi0.5Ge0.5", "space_group": "Pnma", "property": "random alloy", "of": {"alloy": "MnCoSi1-xGex", "x": 0.5}, "method": {"name": "r²SCAN on a special quasirandom cell of 60 atoms, at 0 K and without the entropy of mixing", "program": "The DFT code, and icet 4.0 for the arrangement", "known_error": "We have no test on such alloys, and in our tests on eight alloys of two metals, the mixing energy missed the measured or fitted one by 17 meV per atom on average, and by 48 in Cu–Au."}, "notes": ["The cell's spins were started in the ferromagnetic order that was found for MnCoGe, but any on Si as they lie in MnCoSi. No other start was tried, so a lower state may exist, and a real alloy's spins may be disordered. The mixing energy is taken from each end member's own lowest state, which for MnCoSi is ferromagnetic.", "In our tests on metals, r²SCAN made strong magnets' moments 14% too large on average, and gave moments to many that have no magnetic order, which can also shift a mixing energy.", "The distances are means over each shared site's 9 nearest atoms.", "r²SCAN puts the magnetic metals Cr, Fe and Co too low in energy beside many of their compounds, so one that has been made can seem unstable, most of all where that element is among its competing phases. In our tests, the formation energies of CoSb, Co₂P, Zr₂Co, HfCo₂, FeGe, FeSi and Cr₃Si lay about 0.1 to 0.2 eV per atom above measured ones, but those of Pt's alloys with Cr or Fe (CrPt₃, FePt, FePt₃ and Fe₃Pt) lay about as far below."], "values": {"mixing_energy_meV_per_atom": 1.7, "interaction_parameter_eV_per_shared_site": 0.021, "formation_energy_eV_per_atom": -0.34, "net_spin_moment_μB_per_atom": 1.33, "mean_sizes_of_spin_moments_in_atomic_spheres_μB": {"Mn": 3.44, "Co": 0.8, "Ge": 0.09, "Si": 0.1}, "density_g_per_cm3": 7.28, "volume_Å3_per_atom": 12.49, "volume_above_vegards_law_percent": 0.0, "mean_nearest_neighbour_distances_Å": {"Mn–Si": 2.57, "Mn–Ge": 2.6, "Co–Si": 2.26, "Co–Ge": 2.31}}, "structure": {"cell": {"a": 5.829, "b": 3.768, "c": 6.82}, "sites": [["Mn", "4c", 0.0154, 0.25, 0.1903], ["Co", "4c", 0.1618, 0.25, 0.5579], [{"Si": 0.5, "Ge": 0.5}, "4c", 0.2735, 0.25, 0.88]], "relaxed_in": "r²SCAN", "starting_structure": "one between the relaxed MnCoSi and MnCoGe, both begun in the structure of MnCoSi, which is a measured one from the Crystallography Open Database"}, "ground_state": {"method": "r²SCAN", "program": "dft", "energy_above_hull_meV_per_atom": 38}, "notes_on_the_results": {"notes": ["Among measured and predicted phases the hull is of Co2MnSi (Fm-3m), Mn5Ge3 (P6_3/mcm) and Ge, and lies 36 meV per atom below the end members in this structure, from which the mixing energy is taken.", "The mixing energy takes the end members on the cell's own k-points, and would be 1.8 meV per atom with them on their usual meshes. In our tests on small cells of metals, the k-points left errors of up to 4 meV per atom in the mixing energy.", "The structure is the supercell's average, in MnCoSi's symmetry, and the atoms lie up to 0.07 Å from its sites. A learned potential took the relaxation's first steps, and DFT finished it.", "The formation energy is relative to antiferromagnetic δ-Mn (lower in r²SCAN than its usual form), ferromagnetic fcc Co (lower in r²SCAN than its usual form), diamond Ge and diamond Si.", "Another structure of this formula, one from the Materials Project in space group Pmc2_1, lies 2 meV per atom below the crystal, which counts as a tie, and has nearly the same volume."]}, "run_times": {"this_property": ["r²SCAN single point, 13 runs (spin-polarised): from 12 s (12 atoms, 72 k-points) to 64 s (12 atoms, 600 k-points) on 4 vCPUs, summing to 7.6 min.", "r²SCAN single point, 2 runs (24 atoms, spin-polarised): 3 s (160 k-points, light settings) and 4 s (300 k-points) on one H100 GPU.", "r²SCAN relaxation (12 atoms, 280 k-points, spin-polarised, 6 steps): 15 s on 16 vCPUs (AMD EPYC).", "r²SCAN relaxation, 2 runs (12 atoms, spin-polarised): 46 s (600 k-points, 5 steps) and 84 s (280 k-points, 6 steps) on 4 vCPUs.", "r²SCAN relaxation (24 atoms, 175 k-points, spin-polarised, 6 steps): 5 s on one H100 GPU.", "r²SCAN single point, 4 runs (spin-polarised, light settings): from 2.2 min (12 atoms, 320 k-points) to 2.8 min (24 atoms, 160 k-points) on 4 vCPUs (Intel Xeon 6975P-C), summing to 10 min.", "r²SCAN single point with band energies (12 atoms, 600 k-points, bands at 256 k-points, spin-polarised): 4 s on one H100 GPU.", "r²SCAN single point with band energies (12 atoms, 600 k-points, bands at 8 k-points, spin-polarised): 47 s on 4 vCPUs (Intel Xeon 6975P-C).", "The learned potential PET-OMat, first guess at the structure, which DFT may not use (12 atoms): 13 s on 4 vCPUs (AMD EPYC).", "r²SCAN single point (12 atoms, 60 k-points, spin-polarised): 23 s on 4 vCPUs (Intel Xeon).", "r²SCAN single point, 22 runs (spin-polarised): from 6 s (12 atoms, 280 k-points, light settings) to 14 min (60 atoms, 140 k-points) on 16 vCPUs, summing to 25 min.", "r²SCAN relaxation, 4 runs (spin-polarised): from 18 s (12 atoms, 240 k-points, 6 steps) to 9.9 min (60 atoms, 60 k-points, 6 steps) on 16 vCPUs, summing to 11 min.", "r²SCAN single point with band energies, 3 runs (12 atoms, 540 k-points, spin-polarised): from 23 s (bands at 9 k-points) to 35 s (bands at 256 k-points) on 16 vCPUs, summing to 85 s.", "The learned potential PET-OMat, relaxations of the shaken end members, with the choice of their supercell (60 atoms): 26 s on 4 vCPUs (AMD EPYC).", "icet and the learned potential PET-OMat, search for a special quasirandom structure, and its relaxation to start DFT from (60 atoms): 28 s on 4 vCPUs (AMD EPYC).", "Together these used 12 vCPU-hours and 15 s of an H100.", "Its runs, timed or not, include those on its pure end members."]}}